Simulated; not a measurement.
{"series": "Ions by the loss of Cl from AsOClₙ, in the gas", "what_changes": "the number of Cl ligands, n", "about": "These values are gathered from the members' own records, and the series may have further members that aren't given here. A pair of members is compared in the methods that have both. The methods disagree on it if two put it in opposite orders, each by more than any stated margin, and it's otherwise too close to tell if one is within that margin. Signs are counted likewise. A percentage is null where the mean size is within the margin. Agreement between methods doesn't show that they're right.", "quantities": [{"quantity": "the threshold at 0 K of dissociative attachment, with the electron on what is lost, in eV", "methods_and_checks": ["A threshold is the least energy that an electron has to bring for the parts at rest, with no barrier or resonance calculated, and a negative one means that the step gives out energy. Single points in PySCF, in a triple-zeta basis with diffuse functions (quadruple zeta for CCSD(T)), on ωB97X-D3(BJ) structures, with a shared spin–orbit shift and, unless the value is vertical, zero-point energy. A member may never have been made. Each ion has the lowest form that any start reached. Other isomers weren't searched for, and may lie lower. Thresholds of attachment aren't checked against measurements."], "members": [{"member": "e⁻ + AsOCl → AsO + Cl⁻", "ωB97M-V": -0.15, "PBE0-D3(BJ)": -0.04, "r²SCAN-D4": -0.03, "B2GP-PLYP-D3(BJ)": -0.15, "CCSD(T)": -0.14}, {"member": "e⁻ + AsOCl2 → AsOCl + Cl⁻", "ωB97M-V": -2.33, "PBE0-D3(BJ)": -2.05, "r²SCAN-D4": -2.05, "B2GP-PLYP-D3(BJ)": -2.48, "CCSD(T)": -2.39}, {"member": "e⁻ + AsOCl3 → AsOCl2 + Cl⁻", "ωB97M-V": -0.77, "PBE0-D3(BJ)": -0.73, "r²SCAN-D4": -0.83, "B2GP-PLYP-D3(BJ)": -0.56, "CCSD(T)": -0.58}], "agreement": {"margin": 0.05, "all methods": {"on_each_member's_sign": {"agree": 2, "disagree": 0, "too_close_to_tell": 1}, "on_each_pair's_order": {"agree": 3, "disagree": 0}}, "PBE0-D3(BJ) against ωB97M-V": {"on_each_member's_sign": {"agree": 2, "disagree": 0, "too_close_to_tell": 1}, "on_each_pair's_order": {"agree": 3, "disagree": 0}, "mean_difference": 0.143, "mean_absolute_difference_as_percent_of_the_mean_size": 13.2, "mean_absolute_difference_in_changes_between_members_as_percent_of_their_mean_size": 11.0}, "r²SCAN-D4 against ωB97M-V": {"on_each_member's_sign": {"agree": 2, "disagree": 0, "too_close_to_tell": 1}, "on_each_pair's_order": {"agree": 3, "disagree": 0}, "mean_difference": 0.113, "mean_absolute_difference_as_percent_of_the_mean_size": 14.2, "mean_absolute_difference_in_changes_between_members_as_percent_of_their_mean_size": 15.6}, "B2GP-PLYP-D3(BJ) against ωB97M-V": {"on_each_member's_sign": {"agree": 3, "disagree": 0}, "on_each_pair's_order": {"agree": 3, "disagree": 0}, "mean_difference": 0.02, "mean_absolute_difference_as_percent_of_the_mean_size": 11.1, "mean_absolute_difference_in_changes_between_members_as_percent_of_their_mean_size": 16.5}, "CCSD(T) against ωB97M-V": {"on_each_member's_sign": {"agree": 3, "disagree": 0}, "on_each_pair's_order": {"agree": 3, "disagree": 0}, "mean_difference": 0.0467, "mean_absolute_difference_as_percent_of_the_mean_size": 8.0, "mean_absolute_difference_in_changes_between_members_as_percent_of_their_mean_size": 11.5}}}, {"quantity": "the threshold at 0 K of dissociative ionisation, in eV", "methods_and_checks": ["A threshold is the least energy that an electron has to bring for the parts at rest, with no barrier or resonance calculated, and a negative one means that the step gives out energy. Single points in PySCF, in a triple-zeta basis with diffuse functions (quadruple zeta for CCSD(T)), on ωB97X-D3(BJ) structures, with a shared spin–orbit shift and, unless the value is vertical, zero-point energy. A member may never have been made. Each ion has the lowest form that any start reached. Other isomers weren't searched for, and may lie lower. The check that follows covers only the members that are marked as within it. On 16 measured thresholds of dissociative ionisation (of halomethanes, three hydrides and three carbonyls), ωB97M-V is off by a mean of 0.25 eV (2.1%), which passes the limit of 3% that was set beforehand, as do its trends."], "members": [{"member": "e⁻ + AsOCl → AsO⁺ + Cl + 2 e⁻", "ωB97M-V": 11.77, "PBE0-D3(BJ)": 11.97, "r²SCAN-D4": 12.05, "B2GP-PLYP-D3(BJ)": 11.63, "CCSD(T)": 11.65}, {"member": "e⁻ + AsOCl2 → AsOCl⁺ + Cl + 2 e⁻", "ωB97M-V": 11.91, "PBE0-D3(BJ)": 12.06, "r²SCAN-D4": 12.13, "B2GP-PLYP-D3(BJ)": 11.91, "CCSD(T)": 12.0}, {"member": "e⁻ + AsOCl3 → AsOCl2⁺ + Cl + 2 e⁻", "ωB97M-V": 12.43, "PBE0-D3(BJ)": 12.45, "r²SCAN-D4": 12.41, "B2GP-PLYP-D3(BJ)": 12.31, "CCSD(T)": 12.35}], "agreement": {"margin": 0.05, "all methods": {"on_each_member's_sign": {"agree": 3, "disagree": 0}, "on_each_pair's_order": {"agree": 3, "disagree": 0}}, "PBE0-D3(BJ) against ωB97M-V": {"on_each_member's_sign": {"agree": 3, "disagree": 0}, "on_each_pair's_order": {"agree": 3, "disagree": 0}, "mean_difference": 0.123, "mean_absolute_difference_as_percent_of_the_mean_size": 1.0, "mean_absolute_difference_in_changes_between_members_as_percent_of_their_mean_size": 27.3}, "r²SCAN-D4 against ωB97M-V": {"on_each_member's_sign": {"agree": 3, "disagree": 0}, "on_each_pair's_order": {"agree": 3, "disagree": 0}, "mean_difference": 0.16, "mean_absolute_difference_as_percent_of_the_mean_size": 1.4, "mean_absolute_difference_in_changes_between_members_as_percent_of_their_mean_size": 45.5}, "B2GP-PLYP-D3(BJ) against ωB97M-V": {"on_each_member's_sign": {"agree": 3, "disagree": 0}, "on_each_pair's_order": {"agree": 3, "disagree": 0}, "mean_difference": -0.0867, "mean_absolute_difference_as_percent_of_the_mean_size": 0.7, "mean_absolute_difference_in_changes_between_members_as_percent_of_their_mean_size": 21.2}, "CCSD(T) against ωB97M-V": {"on_each_member's_sign": {"agree": 3, "disagree": 0}, "on_each_pair's_order": {"agree": 3, "disagree": 0}, "mean_difference": -0.0367, "mean_absolute_difference_as_percent_of_the_mean_size": 0.8, "mean_absolute_difference_in_changes_between_members_as_percent_of_their_mean_size": 31.8}}}, {"quantity": "the threshold at 0 K of dissociative attachment, with the electron on what remains, in eV", "methods_and_checks": ["A threshold is the least energy that an electron has to bring for the parts at rest, with no barrier or resonance calculated, and a negative one means that the step gives out energy. Single points in PySCF, in a triple-zeta basis with diffuse functions (quadruple zeta for CCSD(T)), on ωB97X-D3(BJ) structures, with a shared spin–orbit shift and, unless the value is vertical, zero-point energy. A member may never have been made. Each ion has the lowest form that any start reached. Other isomers weren't searched for, and may lie lower. Thresholds of attachment aren't checked against measurements."], "members": [{"member": "e⁻ + AsOCl → AsO⁻ + Cl", "ωB97M-V": 2.16, "PBE0-D3(BJ)": 2.07, "r²SCAN-D4": 2.07, "B2GP-PLYP-D3(BJ)": 2.13, "CCSD(T)": 2.13}, {"member": "e⁻ + AsOCl2 → AsOCl⁻ + Cl", "ωB97M-V": -0.46, "PBE0-D3(BJ)": -0.31, "r²SCAN-D4": -0.26, "B2GP-PLYP-D3(BJ)": -0.64, "CCSD(T)": -0.51}, {"member": "e⁻ + AsOCl3 → AsOCl2⁻ + Cl", "ωB97M-V": -1.43, "PBE0-D3(BJ)": -1.3, "r²SCAN-D4": -1.33, "B2GP-PLYP-D3(BJ)": -1.43, "CCSD(T)": -1.32}], "agreement": {"margin": 0.05, "all methods": {"on_each_member's_sign": {"agree": 3, "disagree": 0}, "on_each_pair's_order": {"agree": 3, "disagree": 0}}, "PBE0-D3(BJ) against ωB97M-V": {"on_each_member's_sign": {"agree": 3, "disagree": 0}, "on_each_pair's_order": {"agree": 3, "disagree": 0}, "mean_difference": 0.0633, "mean_absolute_difference_as_percent_of_the_mean_size": 9.1, "mean_absolute_difference_in_changes_between_members_as_percent_of_their_mean_size": 6.7}, "r²SCAN-D4 against ωB97M-V": {"on_each_member's_sign": {"agree": 3, "disagree": 0}, "on_each_pair's_order": {"agree": 3, "disagree": 0}, "mean_difference": 0.07, "mean_absolute_difference_as_percent_of_the_mean_size": 9.6, "mean_absolute_difference_in_changes_between_members_as_percent_of_their_mean_size": 8.1}, "B2GP-PLYP-D3(BJ) against ωB97M-V": {"on_each_member's_sign": {"agree": 3, "disagree": 0}, "on_each_pair's_order": {"agree": 3, "disagree": 0}, "mean_difference": -0.07, "mean_absolute_difference_as_percent_of_the_mean_size": 5.2, "mean_absolute_difference_in_changes_between_members_as_percent_of_their_mean_size": 5.0}, "CCSD(T) against ωB97M-V": {"on_each_member's_sign": {"agree": 3, "disagree": 0}, "on_each_pair's_order": {"agree": 3, "disagree": 0}, "mean_difference": 0.01, "mean_absolute_difference_as_percent_of_the_mean_size": 4.7, "mean_absolute_difference_in_changes_between_members_as_percent_of_their_mean_size": 4.5}}}]}